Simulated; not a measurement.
{"formula": "MoIr2Si3", "space_group": "Pmc2_1", "property": "Bader charges", "method": {"name": "r²SCAN, with Bader's analysis of the density", "program": "our DFT code", "known_error": "In our tests on over 100 crystals, our DFT code's and VASP's mean charges of an element differed by 0.01 e in the median, and by about 0.3 e at most, in perchlorates, where our DFT code's match a calculation with all the electrons."}, "notes": ["Sites are numbered by element in the order of the structure's list, and are given only where an element's atoms differ by 0.05 e or more.", "A Bader charge is not an oxidation state: in a salt it's usually smaller, and in an alloy it also counts how the atoms share the space.", "Our own script averages the atoms' charges, and gives any maximum of the density on a bond between two like atoms of a non-metal or metalloid to those atoms.", "Electrons between the atoms, as in an electride, count as an atom's unless the density has a maximum there.", "The values leave out spin–orbit coupling."], "structure": {"cell": {"a": 3.433, "b": 9.272, "c": 5.45}, "sites": [["Mo", "2a", 0, 0.1028, 0], ["Ir", "2a", 0, 0.2159, 0.4951], ["Ir", "2b", 0.5, 0.4757, 0.4967], ["Si", "2a", 0, 0.3787, 0.8286], ["Si", "2b", 0.5, 0.0689, 0.6634], ["Si", "2b", 0.5, 0.284, 0.1797]], "relaxed_in": "r²SCAN", "starting_structure": "a calculated one from the Alexandria database"}, "values": {"mean_charges_e": {"Mo": 0.38, "Ir": -1.4, "Si": 0.81}, "charges_of_unlike_sites_e": {"Ir1": -1.47, "Ir2": -1.34, "Si1": 1.27, "Si2": 0.49, "Si3": 0.67}, "mean_basin_volumes_Å3": {"Mo": 14.7, "Ir": 19.7, "Si": 10.9}}, "ground_state": {"method": "r²SCAN", "program": "our DFT code", "energy_above_hull_meV_per_atom": 105, "magnetic_order": "none"}, "run_times": {"this_property": ["Our DFT code, r²SCAN single point with Bader charges (12 atoms, 504 k-points): 2.6 min on 4 vCPUs (Intel Xeon)."]}}